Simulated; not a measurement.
{"formula": "Zr18Co5Sn4", "space_group": "Pm", "property": "magnetic ground state among collinear orders", "method": {"name": "r²SCAN", "program": "dft", "known_error": "On metals of V to Ni other than oxides and halides in our tests, it told rightly whether a magnet has a net moment or is an antiferromagnet in 82 of 96, made strong magnets' net moments 14% too large on average, and gave moments to 13 of 22 that have no magnetic order. Its competing phases and elements may have used any of our builds. Put on one zero, their energies agreed within 0.13 meV per atom in nine of ten, but about one magnetic run in fifty ended in another state."}, "notes": ["The moments are spins alone, and a site's is that within a sphere whose radius is about 0.4 of its atom's shortest bond.", "A label such as Zr10 counts that element's sites, in the structure's order.", "The values with spin–orbit coupling rest on a further run, with no atom moved and the spins started along c. All the others leave it out.", "The polarisation is averaged over about 0.1 eV.", "Moments that are too large can reverse the polarisation's sign, as they do in iron.", "r²SCAN puts the magnetic metals Cr, Fe and Co too low in energy beside many of their compounds, so one that has been made can seem unstable, most of all where that element is among its competing phases.", "In our tests r²SCAN made most magnetic metals' net moments too large, a few by over half. A weak moment can be several times too large, and even a large one may not be real."], "caution": "Some of these results are doubtful; see the notes after them.", "values": {"magnetic_order": "ferromagnetic", "kind_of_order_is_decided_in_this_method": false, "net_moment_μB_per_formula_unit": 3.64, "magnetisation_T": 0.076, "site_moments_μB": {"Zr10": 0.04, "Zr12": 0.05, "Zr14": 0.04, "Zr15": 0.04, "Zr16": 0.05, "Zr17": 0.06, "Co1": 0.11, "Co2": 0.16, "Co3": 0.21, "Co4": 1.25, "Co5": 1.24}, "spin_polarisation_at_fermi_level_percent": 11, "with_spin_orbit": {"sizes_of_spin_moments_μB": {"Co": {"from": 0.1, "to": 1.23}}, "net_spin_moment_μB_per_formula_unit": 3.25}, "without_it_on_the_same_k_points": {"sizes_of_spin_moments_μB": {"Co": {"from": 0.1, "to": 1.24}}, "net_spin_moment_μB_per_formula_unit": 3.27}, "list_of_orders": [{"order": "spins opposed in none of the Co4–Co4 pairs at 3.39 Å, half of the Co4–Co5 pairs at 7.90 Å and all at 13.81 Å", "energy_meV_per_magnetic_atom": -4.2}, {"order": "spins opposed in none of the Co4–Co4 pairs at 3.39 Å, half of the Co4–Co5 pairs at 7.90 Å and none at 13.81 Å", "energy_meV_per_magnetic_atom": -3.8}, {"order": "spins opposed in none of the Co4–Co4 pairs at 3.39 Å, none of the Co4–Co5 pairs at 7.90 Å and all at 13.81 Å", "energy_meV_per_magnetic_atom": -1.2}, {"order": "parallel spins", "energy_meV_per_magnetic_atom": 0}, {"order": "spins opposed in all of the Co4–Co4 pairs at 3.39 Å, all of the Co4–Co5 pairs at 7.90 Å and none at 13.81 Å (0.9 μB on Co)", "energy_meV_per_magnetic_atom": 58}]}, "structure": {"cell": {"a": 7.961, "b": 3.389, "c": 21.011, "beta": 100.91}, "sites": [["Zr", "1a", 0, 0, 0], ["Zr", "1a", -0.0052, 0, 0.7814], ["Zr", "1a", 0.1576, 0, 0.2776], ["Zr", "1a", 0.2891, 0, 0.6655], ["Zr", "1a", 0.3326, 0, 0.4498], ["Zr", "1a", 0.4612, 0, 0.9294], ["Zr", "1a", 0.6217, 0, 0.3363], ["Zr", "1a", 0.6581, 0, 0.1327], ["Zr", "1a", 0.8279, 0, 0.6094], ["Zr", "1b", 0.0034, 0.5, 0.3859], ["Zr", "1b", 0.0203, 0.5, 0.1342], ["Zr", "1b", 0.0942, 0.5, 0.5439], ["Zr", "1b", 0.3406, 0.5, 0.0503], ["Zr", "1b", 0.3517, 0.5, 0.7963], ["Zr", "1b", 0.4222, 0.5, 0.2125], ["Zr", "1b", 0.6659, 0.5, 0.7156], ["Zr", "1b", 0.6888, 0.5, 0.4679], ["Zr", "1b", 0.7549, 0.5, 0.8767], ["Co", "1a", 0.2593, 0, 0.1327], ["Co", "1a", 0.5937, 0, 0.7966], ["Co", "1a", 0.9264, 0, 0.4662], ["Co", "1b", 0.0377, 0.5, 0.6852], ["Co", "1b", 0.3724, 0.5, 0.3544], ["Sn", "1b", 0.1423, 0.5, 0.9037], ["Sn", "1b", 0.4837, 0.5, 0.5752], ["Sn", "1b", 0.7067, 0.5, 0.0204], ["Sn", "1b", 0.8202, 0.5, 0.2478]], "relaxed_in": "r²SCAN", "starting_structure": "a calculated one from the Materials Project"}, "ground_state": {"method": "r²SCAN", "program": "dft", "energy_above_hull_meV_per_atom": 36}, "notes_on_the_results": {"notes": ["By their coarse meshes of k-points, the list's energies can be several meV off.", "The magnetic order is undecided, since the lowest states are too close to rank with confidence. One of them has opposed spins and no net moment, and the values are for another.", "No state is clearly lower than this one, of those found from 22 collinear starts. The list's distances and energies, per magnetic atom, are from rougher runs with fewer k-points, on the structure relaxed from parallel spins. With the full k-points, and relaxed only where that promised a gain, the best other state lies 0.5 meV per magnetic atom lower. That is so slight that parallel spins are shown by convention. The list leaves out further states, from −0.2 up. The atoms that count as magnetic here are 2/5 of the Co."]}}